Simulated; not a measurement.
{"formula": "Y6Mg5Sb", "space_group": "Cmmm", "property": "electric field gradients and quadrupole couplings", "method": {"name": "r²SCAN", "program": "dft", "known_error": "In our tests on 74 crystals, 83 quadrupole couplings of various elements lay typically 10% from the measured ones, and within 25% four times in five, though small ones can be far off."}, "notes": ["The gradients are for atoms at rest. Vzz is the tensor's principal value of largest size. A coupling is the size of eQVzz/h, for the isotope's tabulated quadrupole moment Q (Stone, IAEA, INDC(NDS)-0833, 2021). A site's number counts its element's sites in the structure's order.", "Spin–orbit coupling is left out, which can move the gradients at and beside Sb. In our tests it moved some heavy elements' by next to nothing, and Bi's in Bi₂Se₃ by over half."], "caution": "Some of these results are doubtful; see the notes after them.", "structure": {"cell": {"a": 5.37, "b": 16.169, "c": 7.479}, "sites": [["Y", "4k", 0, 0, 0.254], ["Y", "8n", 0, 0.3347, 0.2476], ["Mg", "2b", 0.5, 0, 0], ["Mg", "4i", 0, 0.1651, 0], ["Mg", "4j", 0, 0.1761, 0.5], ["Sb", "2c", 0.5, 0, 0.5]], "relaxed_in": "r²SCAN", "starting_structure": "a calculated one from the Alexandria database"}, "values": {"sites": {"Y1": {"Vzz_1e21_V_per_m2": -1.86, "asymmetry": 0.3}, "Y2": {"Vzz_1e21_V_per_m2": 1.64, "asymmetry": 0.28}, "Mg1": {"Vzz_1e21_V_per_m2": 1.54, "asymmetry": 0.02, "isotope": "25Mg", "quadrupole_coupling_size_MHz": 7.42, "highest_NQR_line_MHz": 2.23}, "Mg2": {"Vzz_1e21_V_per_m2": 0.26, "asymmetry": 0.44, "isotope": "25Mg", "quadrupole_coupling_size_MHz": 1.25, "highest_NQR_line_MHz": 0.361}, "Mg3": {"Vzz_1e21_V_per_m2": -0.5, "asymmetry": 0.85, "isotope": "25Mg", "quadrupole_coupling_size_MHz": 2.39, "highest_NQR_line_MHz": 0.65}, "Sb": {"Vzz_1e21_V_per_m2": 2.77, "asymmetry": 0.4, "Vzz_axis": "along c", "isotope": "121Sb", "quadrupole_coupling_size_MHz": 36.4, "highest_NQR_line_MHz": 10.6}}}, "ground_state": {"method": "r²SCAN", "program": "dft", "energy_above_hull_meV_per_atom": 41, "magnetic_order": "none"}, "notes_on_the_results": {"notes": ["By Löwdin's projections, Sb's p orbital along the axis of Vzz holds 1.31 electrons, and the two across it 1.34 each on average. These counts move charge from anions to cations, so they compare only between sites with like neighbours, and to about 0.03 electron. In our tests an imbalance of under 0.2 electron followed the gradient poorly.", "At Y1, Y2, Mg1, Mg2 and Mg3, a coarser mesh of k-points may change the gradient by up to a quarter, or by 0.04 × 10²¹ V/m² where it is small.", "Where the asymmetry is near 1, Vzz's sign and axis say little."]}, "run_times": {"this_property": ["r²SCAN single point with electric field gradients, 2 runs (12 atoms): 9 s (270 k-points) and 15 s (576 k-points) on 16 vCPUs (AMD EPYC).", "r²SCAN single point (12 atoms, 270 k-points): 11 s on 16 vCPUs (AMD EPYC).", "Together these used 9.3 vCPU-minutes."]}}